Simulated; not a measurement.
{"formula": "MgIrSn", "space_group": "F-43m", "property": "relaxed structure and formation energy", "method": {"name": "r²SCAN", "program": "our DFT code", "known_error": "On alloys and other crystals with few anions or none in our tests, it missed measured formation enthalpies by 0.05 eV per atom and volumes by 1.5% on average. Its competing phases and elements may have used any of our builds. Put on one zero, their energies agreed within 0.13 meV per atom in nine of ten, but about one magnetic run in fifty ended in another state."}, "notes": ["A learned potential took the relaxation's first steps, and DFT finished it. No distortion of lower symmetry was looked for, except any that an order of spins or orbitals brings, so the crystal may be unstable against one.", "The values with spin–orbit coupling rest on a further run, with no atom moved. All the others leave it out. In our tests on six compounds, our DFT code and VASP differed by 0.01 eV per atom on average in the coupling's effect on the formation energy.", "The hull is built from a list of measured and predicted phases of these elements, in the same method. Most of those were relaxed by a learned potential and then loosely by DFT, which in a few left the potential's cell as it was.", "In our tests the cohesive energies of 22 transition metals missed by 0.4 eV per atom on average, and a compound carries its elements' errors in proportion.", "The states at the Fermi level are averaged over about 0.1 eV.", "The formation energy is relative to hcp Mg, fcc Ir and grey Sn.", "Our list of phases has no other structure of this formula, so none was compared.", "r²SCAN puts grey tin, the reference for Sn, about 0.1 eV per atom too far below white tin, the metal (against the real difference in Mehl et al., arXiv:2010.07168). So a metal's formation energy can be about 0.1 eV too high for each Sn atom, as our fit to measured intermetallics also finds, with a wide scatter. That changes its energy above the hull only where elemental Sn is a competing phase."], "structure": {"cell": {"a": 6.236}, "sites": [["Mg", "4a", 0, 0, 0], ["Ir", "4c", 0.25, 0.25, 0.25], ["Sn", "4b", 0.5, 0.5, 0.5]], "relaxed_in": "r²SCAN", "before_relaxation": {"source": "a calculated one from the Open Quantum Materials Database", "space_group": "F-43m", "cell": {"a": 6.285}, "sites": [["Mg", "4a", 0, 0, 0], ["Ir", "4c", 0.25, 0.25, 0.25], ["Sn", "4b", 0.5, 0.5, 0.5]]}}, "values": {"formation_energy_eV_per_atom": -0.396, "energy_above_hull_meV_per_atom": 11, "cohesive_energy_eV_per_atom": 4.43, "band_gap_eV": 0.0, "states_at_fermi_level_per_eV_per_atom": 0.49, "unenhanced_sommerfeld_coefficient_mJ_per_K2_per_mol_of_atoms": 1.15, "density_g_per_cm3": 9.18, "volume_Å3_per_atom": 20.21, "magnetic_order": "none", "formation_energy_with_spin_orbit_eV_per_atom": -0.376, "band_gap_with_spin_orbit_eV": 0.0, "states_at_fermi_level_with_spin_orbit_per_eV_per_atom": 0.49, "dimensions_of_bonding": 3, "is_polar": false, "nearest_neighbours_Å": {"Ir–Sn": 2.7, "Mg–Ir": 2.7}, "neighbours": {"Mg": "4 Ir at 2.70 Å and 6 Sn at 3.12 Å", "Ir": "4 Sn at 2.70 Å and 4 Mg at 2.70 Å", "Sn": "4 Ir at 2.70 Å and 6 Mg at 3.12 Å"}, "lowest_mixture_of_other_formulas": [{"formula": "Mg2IrSn", "space_group": "P6_3/mmc", "share_of_atoms": 0.5, "formation_energy_eV_per_atom": -0.452, "structure_is_from": "OQMD"}, {"formula": "IrSn2", "space_group": "Fm-3m", "share_of_atoms": 0.25, "formation_energy_eV_per_atom": -0.298, "structure_is_from": "the Materials Project"}, {"formula": "Mg2Ir3Sn", "space_group": "P-3m1", "share_of_atoms": 0.25, "formation_energy_eV_per_atom": -0.427, "structure_is_by_analogy": true}], "energy_above_that_mixture_meV_per_atom": 11}, "notes_on_the_results": {"notes": ["The relaxed crystal is itself among the listed phases, one from OQMD.", "No lower state came from starting with parallel or opposed spins."]}, "run_times": {"relaxation_and_ground_state": ["The learned potential PET-MAD, first guess at the structure, which DFT may not use (3 atoms): 10 s on 4 vCPUs (Intel Xeon).", "Our DFT code, r²SCAN single point, 7 runs: from 4 s (3 atoms, 5×5×5 k-mesh, spin-polarised) to 15 s (6 atoms, 256 k-points, spin-polarised, light settings) on 4 vCPUs (AMD EPYC), summing to 50 s.", "Our DFT code, r²SCAN relaxation, 2 runs (3 atoms): 6 s (9×9×9 k-mesh, 5 steps) and 9 s (15×15×15 k-mesh, 4 steps) on 4 vCPUs (AMD EPYC).", "Our DFT code, r²SCAN single point with band energies (3 atoms, 9×9×9 k-mesh, bands at 132 k-points): 7 s on 4 vCPUs (AMD EPYC).", "Our DFT code, r²SCAN single point with density of states (3 atoms, 13×13×13 k-mesh): 13 s on 4 vCPUs (AMD EPYC).", "Our DFT code, r²SCAN+SOC single point with density of states (3 atoms, 13×13×13 k-mesh): 13 s on 16 vCPUs (AMD EPYC).", "Together these used 9.8 vCPU-minutes."]}}